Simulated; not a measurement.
{"series": "Films of CaNiIn4 (space group Cmcm) with diffuse faces", "what_changes": "the face and the current's direction", "about": "These values are gathered from the members' own records, and the series may have further members that aren't given here. A pair of members is compared in the methods that have both. The methods disagree on it if two put it in opposite orders, each by more than any stated margin, and it's otherwise too close to tell if one is within that margin. Signs are counted likewise. A percentage is null where the mean size is within the margin. Agreement between methods doesn't show that they're right.", "quantities": [{"quantity": "the resistivity at 10 nm and 295 K, in µΩ cm", "methods_and_checks": ["Plane-wave PAW DFT, on perfect crystals, each at its functional's own 0 K lattice. Each film or square line is a flawless single crystal at 295 K, with the bulk's bands, and with walls that are assumed to scatter every electron diffusely. Grain boundaries, liners, surface states and confinement are left out, so the narrowest widths only show that model's limit. It's solved in the relaxation-time approximation, in which each state takes the transport time of the nearest patch of the Fermi surface in the bulk's full Boltzmann solution for scattering by phonons. A mean is over 192 evenly spread orientations, as for long grains in series. This model passed its lab check on elemental metals' films. With diffuse faces the main method differed from 16 measured rises in resistivity of thin single-crystal films, of 6 elemental metals and nearly all from one laboratory, by 39% on average (12 too low), where our limit for passing is 50%, and gave about half of the one magnet's. It differed from 12 less certain values by a factor of 1.5 on average. An earlier study of this model missed a stricter limit on more films. Lines are unchecked. No compound has a firm check. The indices count a conventional cell whose a, b and c are 4.41, 16.65 and 7.32 Å."], "members": [{"member": "(001), with the current along [100]", "r²SCAN": 16.5, "PBEsol": 16.1, "RPBE": 20.7, "r²SCAN with spin–orbit coupling": 16.8}, {"member": "(001), with the current at right angles to [100]", "r²SCAN": 29.5, "PBEsol": 28.0, "RPBE": 30.8, "r²SCAN with spin–orbit coupling": 30.3}, {"member": "(100), with the current along [001]", "r²SCAN": 25.9, "PBEsol": 24.3, "RPBE": 28.9, "r²SCAN with spin–orbit coupling": 27.2}, {"member": "(100), with the current at right angles to [001]", "r²SCAN": 31.9, "PBEsol": 29.6, "RPBE": 31.7, "r²SCAN with spin–orbit coupling": 33.4}, {"member": "(010), with the current along [100]", "r²SCAN": 14.2, "PBEsol": 13.8, "RPBE": 18.1, "r²SCAN with spin–orbit coupling": 14.5}, {"member": "(010), with the current at right angles to [100]", "r²SCAN": 21.6, "PBEsol": 20.5, "RPBE": 25.0, "r²SCAN with spin–orbit coupling": 22.5}, {"member": "(110), with the current along [001]", "r²SCAN": 25.6, "PBEsol": 24.0, "RPBE": 28.7, "r²SCAN with spin–orbit coupling": 26.8}, {"member": "(110), with the current at right angles to [001]", "r²SCAN": 31.8, "PBEsol": 29.7, "RPBE": 32.2, "r²SCAN with spin–orbit coupling": 33.0}, {"member": "(101), with the current along [10-1]", "r²SCAN": 22.5, "PBEsol": 21.3, "RPBE": 25.3, "r²SCAN with spin–orbit coupling": 23.5}, {"member": "(101), with the current at right angles to [10-1]", "r²SCAN": 31.2, "PBEsol": 29.2, "RPBE": 31.6, "r²SCAN with spin–orbit coupling": 32.5}, {"member": "(011), with the current along [100]", "r²SCAN": 16.0, "PBEsol": 15.7, "RPBE": 20.1, "r²SCAN with spin–orbit coupling": 16.3}, {"member": "(011), with the current at right angles to [100]", "r²SCAN": 31.5, "PBEsol": 29.7, "RPBE": 32.4, "r²SCAN with spin–orbit coupling": 32.4}, {"member": "(111), with the current along [10-1]", "r²SCAN": 22.4, "PBEsol": 21.2, "RPBE": 25.2, "r²SCAN with spin–orbit coupling": 23.4}, {"member": "(111), with the current at right angles to [10-1]", "r²SCAN": 31.4, "PBEsol": 29.4, "RPBE": 31.9, "r²SCAN with spin–orbit coupling": 32.6}], "agreement": {"margin": 0.2, "all methods": {"on_each_member's_sign": {"agree": 14, "disagree": 0}, "on_each_pair's_order": {"agree": 80, "disagree": 2, "too_close_to_tell": 9}}, "PBEsol against r²SCAN": {"on_each_member's_sign": {"agree": 14, "disagree": 0}, "on_each_pair's_order": {"agree": 84, "disagree": 0, "too_close_to_tell": 7}, "mean_difference": -1.39, "mean_absolute_difference_as_percent_of_the_mean_size": 5.5, "mean_absolute_difference_in_changes_between_members_as_percent_of_their_mean_size": 10.4}, "RPBE against r²SCAN": {"on_each_member's_sign": {"agree": 14, "disagree": 0}, "on_each_pair's_order": {"agree": 81, "disagree": 1, "too_close_to_tell": 9}, "mean_difference": 2.19, "mean_absolute_difference_as_percent_of_the_mean_size": 8.8, "mean_absolute_difference_in_changes_between_members_as_percent_of_their_mean_size": 24.6}, "r²SCAN with spin–orbit coupling against r²SCAN": {"on_each_member's_sign": {"agree": 14, "disagree": 0}, "on_each_pair's_order": {"agree": 86, "disagree": 0, "too_close_to_tell": 5}, "mean_difference": 0.943, "mean_absolute_difference_as_percent_of_the_mean_size": 3.8, "mean_absolute_difference_in_changes_between_members_as_percent_of_their_mean_size": 6.1}}}]}